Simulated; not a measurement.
{"formula": "GeSi2As3", "space_group": "C2/m", "property": "point defect", "of": {"defect": "P on As's site", "site": ["As", "4i", 0.3344, 0, 0.3269]}, "method": {"name": "HSE06 supercell at one k-point, with the atoms held where r²SCAN+rVV10 left them after a search in PBEsol, and corrected for its size", "program": "VASP 6.6.1, with our DFT code for the band gap and the permittivities, and pydefect 0.10.1 for the correction"}, "notes": ["Charges from +2 to −2 were calculated, in a supercell of 48 atoms whose images lie 9.8 Å apart. There, at one mean-value k-point, away from Γ, VASP relaxed 17 defect structures with PBEsol, and then, with r²SCAN+rVV10, the best at each charge that the defect held. A relaxation stops, often at its first step in the second functional, once it is predicted to gain under 4 meV more in the first or 8 meV in the second, and that gain is counted. One that runs out of steps may have up to 50 meV left. The size correction (after Kumagai and Oba) uses a static permittivity of 8.8 to 12.5 by axis. Of three sites it is on the one that is lowest at a charge of 0, by 0.10 and 0.11 eV in PBEsol. Its other charges were started only there, and on another site its levels may differ.", "VASP then ran HSE06 on one of the defect's structures and on the perfect cell, with the atoms held. Those are the states that were stable in r²SCAN or might become so, and the hybrid hasn't tested any other charge. The valence-band top is the perfect cell's highest level, moved by r²SCAN's step from its k-point to the true top, and the gap of 1.3 eV is HSE06's by our DFT code.", "An electron that might trap itself beside it wasn't sought. Only the nearest neighbours are listed, so longer bonds may be left out."], "caution": "The crystal's structure or ground state is in some doubt; see the notes after the results.", "values": {"host_band_gap_eV": 1.25, "stable_charges": [0], "transition_levels": []}, "structure": {"cell": {"a": 16.132, "b": 3.707, "c": 9.63, "beta": 105.05}, "sites": [["Ge", "4i", 0.0682, 0, 0.0923], ["Si", "4i", 0.262, 0, 0.7066], ["Si", "4i", 0.3683, 0, 0.582], ["As", "4i", 0.0388, 0, 0.3325], ["As", "4i", 0.3344, 0, 0.3269], ["As", "4i", 0.3426, 0, 0.9507]], "relaxed_in": "r²SCAN+rVV10", "starting_structure": "a calculated one from the Open Quantum Materials Database"}, "ground_state": {"method": "r²SCAN+rVV10", "program": "our DFT code", "energy_above_hull_meV_per_atom": 0, "magnetic_order": "none"}, "notes_on_the_results": {"notes": ["The defect is neutral at every Fermi level, with no level found in the gap. No positive state was found to be stable in the gap. No negative state was found to be stable in the gap.", "Counting from the valence-band top, the study from r²SCAN+rVV10's energies, in the same gap, has no level in the gap.", "At a charge of 0, it has 3 Si at 2.26 to 2.29 Å, where As had 3 Si at 2.38 Å.", "The remaining notes are on the crystal's structure and ground state.", "At its size, the gap in r²SCAN+rVV10 is typically 20 to 40% too narrow, by our tests, and can be under half the real one."], "on_the_method": {"known_error": "This sort of defect wasn't checked systematically, but donors' levels deeper than 0.1 eV were 0.3 eV from measured ones on average, and anion vacancies' 0.5 eV."}}, "run_times": {"this_property": ["Our DFT code, r²SCAN single point, 2 runs (12 atoms): 7 s (36 k-points) and 13 s (144 k-points) on 4 vCPUs (AMD EPYC).", "Our DFT code, r²SCAN single point with band energies (12 atoms, 36 k-points, bands at 90 k-points): 5 s on 16 vCPUs (AMD EPYC).", "Our DFT code, r²SCAN single point with band energies, 2 runs (12 atoms, 36 k-points): 13 s (bands at 32 k-points) and 16 s (bands at 45 k-points) on 4 vCPUs (AMD EPYC).", "Our DFT code, HSE06 single point with band energies (12 atoms, 60 k-points, bands at 4 k-points): 2.5 min on 16 vCPUs (AMD EPYC).", "Our DFT code, r²SCAN single point with band energies (12 atoms, 81 k-points, bands at 4 k-points): 12 s on 4 vCPUs (AMD EPYC).", "Our DFT code, r²SCAN DFPT Γ-point phonons, permittivity and Born charges with their ground state (12 atoms, 96 k-points, further k-points of its own for the field's response): 1.9 min on 16 vCPUs (AMD EPYC).", "pydefect, finite-size charge corrections, 12 runs: 2 to 4 s each on 4 vCPUs (Intel Xeon), summing to 35 s.", "Its runs, timed or not, include those on the perfect crystal, and the semilocal search for the defect's structures."]}}